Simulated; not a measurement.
{"formula": "Rb3Nd2TbTe6", "space_group": "C2/m", "property": "relaxed structure and formation energy", "method": {"name": "r²SCAN+rVV10", "program": "our DFT code"}, "notes": ["A learned potential took the relaxation's first steps, and DFT finished it. No distortion of lower symmetry was looked for, except any that an order of spins or orbitals brings, so the crystal may be unstable against one.", "The hull is built from a list of measured and predicted phases of these elements, in the same method. Most of those were relaxed by a learned potential and then loosely by DFT, which in a few left the potential's cell as it was.", "A label such as Rb1 counts that element's sites, in the structure's order.", "The formation energy is relative to bcc Rb, double hcp Nd, hcp Tb (taken without spin, though weak 5d moments would lower that metal by about 20 meV per atom in r²SCAN with 4f frozen) and trigonal Te.", "Our list of phases has no other structure of this formula, so none was compared.", "Nd and Tb are calculated as trivalent, with their 4f electrons held in the core, so those moments and levels are left out. Their PAW files are pslibrary's, regenerated with an added f projector that was set by agreement with VASP.", "Holding 4f in the core leaves false steps in formation energy from one lanthanide to the next. The energy above the hull mostly cancels these steps. A frozen 4f shell overstates the lanthanides' contraction. In our r²SCAN tests against measured cells, insulators' volumes were typically 2% too large with Pr or Nd and 1 to 2% too small with Dy to Tm, against 0.5% too large with Y, La or Lu.", "The gap in r²SCAN+rVV10 is typically 20 to 30% too narrow, by our tests."], "values": {"formation_energy_eV_per_atom": -1.666, "energy_above_hull_meV_per_atom": 0, "band_gap_eV": 1.54, "gap_is_direct": false, "least_direct_gap_eV": 2.09, "density_g_per_cm3": 5.32, "volume_Å3_per_atom": 38.2, "magnetic_order_without_4f_moments": "none", "dimensions_of_bonding": 3, "is_polar": false, "nearest_neighbours_Å": {"Tb–Te": 3.12, "Nd–Te": 3.18, "Rb–Te": 3.61}, "neighbours": {"Rb1": "6 Te (4 at 3.61 and 2 at 3.66 Å) [RbTe₆ octahedron, angles 77 to 103°]", "Rb2": "6 Te (2 at 3.61, 2 at 3.62 and 2 at 3.64 Å) [RbTe₆ octahedron, angles 77 to 102°]", "Nd": "6 Te at 3.18 Å [NdTe₆ octahedron, angles 86 to 93°]", "Tb": "6 Te at 3.12 Å [TbTe₆ octahedron]", "Te1": "1 Tb at 3.12 Å, 2 Nd at 3.18 Å and 3 Rb (2 at 3.62 and 1 at 3.66 Å)", "Te2": "1 Tb at 3.12 Å, 2 Nd at 3.18 Å and 3 Rb (2 at 3.61 and 1 at 3.64 Å)"}, "lowest_mixture_of_other_formulas": [{"formula": "RbNdTe2", "space_group": "R-3m", "share_of_atoms": 0.667, "formation_energy_eV_per_atom": -1.672, "structure_is_from": "the Materials Project"}, {"formula": "RbTbTe2", "space_group": "P6_3/mmc", "share_of_atoms": 0.333, "formation_energy_eV_per_atom": -1.654, "structure_is_by_analogy": true}], "energy_above_that_mixture_meV_per_atom": 0}, "structure": {"cell": {"a": 7.916, "b": 13.712, "c": 8.849, "beta": 107.36}, "sites": [["Rb", "2a", 0, 0, 0], ["Rb", "4g", 0, 0.3311, 0], ["Nd", "4h", 0, 0.1664, 0.5], ["Tb", "2d", 0, 0.5, 0.5], ["Te", "4i", 0.2424, 0, 0.7069], ["Te", "8j", 0.2319, 0.3366, 0.7059]], "relaxed_in": "r²SCAN+rVV10", "before_relaxation": {"source": "a calculated one from the Alexandria database", "space_group": "C2/m", "cell": {"a": 7.993, "b": 13.846, "c": 8.974, "beta": 107.28}, "sites": [["Rb", "2a", 0, 0, 0], ["Rb", "4g", 0, 0.3316, 0], ["Nd", "4h", 0, 0.1664, 0.5], ["Tb", "2d", 0, 0.5, 0.5], ["Te", "4i", 0.2411, 0, 0.7037], ["Te", "8j", 0.2312, 0.3365, 0.7031]]}}, "notes_on_the_results": {"notes": ["Through its 6 Te, Nd shares edges with 3 Nd and 3 Tb. Through its 6 Te, Tb shares edges with 6 Nd. That count leaves out Rb.", "No moments survive from a start with parallel spins.", "The band gap is indirect, from Γ to the zone-boundary point k = (0, 1, 0). The least direct gap lies at a point near k = (0, 0.83, 0). The calculation leaves out spin–orbit coupling, which may narrow its gap. In our tests on 257 tellurides, it took 0.2 eV off the gap in the median, and up to 0.6. Here k is in the reciprocal axes of the conventional cell.", "A further run with spin–orbit coupling gave no result, since in it the electrons did not reach self-consistency."], "on_the_method": {"known_error": "On compounds with a large volume per atom in our tests, it missed measured formation enthalpies by 0.06 eV per atom and volumes by 1.7% on average. Its competing phases and elements may have used any of our builds. Put on one zero, their energies agreed within 0.13 meV per atom in nine of ten, but about one magnetic run in fifty ended in another state."}}, "run_times": {"relaxation_and_ground_state": ["The learned potential PET-OMat, first guess at the structure, which DFT may not use (12 atoms): 7 s on 4 vCPUs (AMD EPYC).", "Our DFT code, r²SCAN+rVV10 single point (12 atoms, 3×3×3 k-mesh, spin-polarised): 41 s on 4 vCPUs (Intel Xeon).", "Our DFT code, r²SCAN+rVV10 relaxation, 2 runs (12 atoms): 10 s (100 k-points, 2 steps) and 20 s (3×3×3 k-mesh, 6 steps) on 16 vCPUs (Intel Xeon).", "Our DFT code, r²SCAN+rVV10 single point with band energies, 3 runs (12 atoms, 3×3×3 k-mesh): from 8 s (bands at 38 k-points) to 16 s (bands at 65 k-points) on 16 vCPUs, summing to 35 s."]}}